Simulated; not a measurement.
{"formula": "LaPu2H8", "space_group": "Immm", "property": "magnetic ground state among collinear orders", "method": {"name": "r²SCAN", "program": "dft", "known_error": "On compounds of Ce, Yb and the actinides in our tests, it told rightly whether a magnet has a net moment or is an antiferromagnet in 29 of 41, and gave moments to 30 of 43 that have no magnetic order."}, "notes": ["The moments are spins alone, and a site's is that within a sphere whose radius is about 0.4 of its atom's shortest bond.", "The values with spin–orbit coupling rest on a further run, with no atom moved and the spins started along c. All the others leave it out. A small change in an actinide's spin doesn't show that the coupling matters little.", "A partly filled 5f shell has several states in r²SCAN, and a calculation can end in one that is up to 0.1 eV per atom above the lowest, with another gap and another ranking of the magnetic orders. In our tests, r²SCAN's volumes for metals with moments on plutonium ran from 6% too small to 10% too large.", "The moments on plutonium are the spins alone, without the orbital moment, which opposes the spin and is usually as large or larger. The real moments on plutonium, and their order, may be quite different, and in many such metals they vanish. With five 5f electrons plutonium's real moment is about 1 μB at most, and with six it is zero, so a larger spin here doesn't mean a larger real moment.", "The fillings of the 5f orbitals in these states weren't compared, so some of the difference between them may not be a coupling of the spins.", "DFT can miss strong correlation in the 5f bands of plutonium, so the real states at the Fermi level may be quite different.", "r²SCAN can give a metal moments that are too large, or that the real one lacks, and can choose the wrong order."], "caution": "Some of these results are doubtful; see the notes after them.", "values": {"magnetic_order": "antiferromagnetic", "kind_of_order_is_decided_in_this_method": true, "net_moment_μB_per_formula_unit": 0.0, "site_moments_μB": {"Pu": [4.46, -4.46]}, "with_spin_orbit": {"sizes_of_spin_moments_μB": {"Pu": 4.28}}, "without_it_on_the_same_k_points": {"sizes_of_spin_moments_μB": {"Pu": 4.46}}, "list_of_orders": [{"order": "the ground state's order (spins opposed in none of the Pu–Pu pairs at 3.72 Å, none at 3.82 Å and all at 4.11 Å)", "energy_meV_per_magnetic_atom": -32}, {"order": "spins opposed in half of the Pu–Pu pairs at 3.72 Å, none at 3.82 Å and all at 4.11 Å", "energy_meV_per_magnetic_atom": -7.8}, {"order": "parallel spins", "energy_meV_per_magnetic_atom": 0}, {"order": "spins opposed in half of the Pu–Pu pairs at 3.72 Å, all at 3.82 Å and all at 4.11 Å", "energy_meV_per_magnetic_atom": 17.6}, {"order": "spins opposed in all of the Pu–Pu pairs at 3.72 Å, none at 3.82 Å and all at 4.11 Å", "energy_meV_per_magnetic_atom": 34}]}, "structure": {"cell": {"a": 3.812, "b": 5.486, "c": 11.443}, "sites": [["La", "2a", 0, 0, 0], ["Pu", "4i", 0, 0, 0.3225], ["H", "4h", 0, 0.2151, 0.5], ["H", "4j", 0.5, 0, 0.1671], ["H", "8l", 0, 0.269, 0.1612]], "relaxed_in": "r²SCAN", "starting_structure": "a calculated one from the Alexandria database"}, "ground_state": {"method": "r²SCAN", "program": "dft", "energy_above_hull_meV_per_atom": 4}, "notes_on_the_results": {"notes": ["By their coarse meshes of k-points, the list's energies can be several meV off.", "Spins are parallel out to 3.81 Å, and opposed in all of the Pu–Pu pairs at 4.06 Å and in none at 5.49 Å. The spins form (001) layers 1.7 to 4.1 Å apart, two up and two down.", "This is the lowest state found from ten collinear starts. The list's distances and energies, per Pu, are from rougher runs with fewer k-points, on the structure relaxed from parallel spins. With the two compared states relaxed and with the full k-points, this state lies 33 meV per Pu below parallel spins. The list leaves out further states, from +18.2 up.", "Spin–orbit coupling takes the ground state's density of states at the Fermi level from 0.28 to 0.39 per eV per atom."]}}